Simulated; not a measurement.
{"step": "HCOOH* → HCO* + OH*", "covered_by": "O*, 6 in the cell, or 5.9 a nm²", "face": "Ru(0001)", "about": "Part of a network of reactions for the thermal atomic layer deposition of Ru on itself. The slab was cut from the crystal at rev-vdW-DF2's lattice (a = 2.711, c = 4.276 Å), and is 6.4 Å thick, with its lowest 50% of atoms held. In rev-vdW-DF2's tests of this slab with Cl, CO and an adatom, a finer k-mesh than the energies' moved an energy of adsorption by up to 0.01 eV (0.5%), a wider cell (where the site was the same) by 0.01 eV (0.6%), and more held layers by 0.07 eV (3.3%), where the percentages are of those energies' mean size.", "method": "Plane-wave PAW DFT in our DFT code. rev-vdW-DF2 made the structures and vibrations, from starts that learned potentials proposed, and r²SCAN+rVV10, optB88-vdW and RPBE are single points on those structures. optB88-vdW is close kin to rev-vdW-DF2, so their agreement shows little. RPBE has no dispersion, so it binds large fragments too weakly, to the slab and to each other. A star marks what is adsorbed. Energies are electronic, with no zero-point energy unless they say so. PET-MAD ran with D3 dispersion. The slab is Ru64, with its lowest 32 atoms held, in a cell of 1.02 nm² by 22.5 Å, with a dipole correction. Its k-mesh is 2×2 shifted for structures and 3×3 shifted for energies, which are extrapolated from a Gaussian smearing of 0.2 eV. Each energy had a search for lower electronic states. rev-vdW-DF2's also tested for a magnet, and the other methods have spin only where it found one. In a bond or a structure the slab's atoms are marked (s) and the layer's (l), and z is from the slab's highest atom under the layer alone. Atoms count as bonded within 1.22 times the sum of their covalent radii plus 0.1 Å, and hollows of different stacking aren't told apart. Wavenumbers are with the slab held still, so by the reduced mass the stretch of a bond to one of its atoms is too low, by up to about half where that atom is much the lighter. The layer is held still too, so the stretch of a heavy atom's bond to one of its light atoms can be several times too low. The layer's copies are spectators, and whatever the equation names is added to them. Every structure has that same count, which stay whole on the slab but are arranged anew, and its energy is taken against the layer alone, as its own search arranged it, which needn't be the lowest way. What is added can squeeze the spectators into the rest of a small cell, which can cost more than on a wide face at this coverage. Only a metal atom that is added, bare or in a complex, may bond to spectators, and not if one of its ligands is their like. Any other bond to one counts as another species, and so as another step. Whether such a layer would form, or last at a process's temperature, isn't tested here. Each reactant and product is at its lowest found, in a cell of its own with the whole layer.", "the_layer_alone_in_rev-vdW-DF2": {"copies_by_their_bonds": {"O to 3 Ru": 6}}, "search": "The learned potential PET-MAD began 18 scans and 40 guesses with the bonds half made, tried tops in 64 further arrangements of the spectators, and refined the lowest. DFT tried 3 of its lowest paths, and a lower one may exist. Moves between sites, of the spectators too, are taken to be faster than the step.", "known_errors": ["Against 15 barriers of small molecules on Ru, Rh, Ir and NiAl, derived from measurements (three are those of functionals that match molecular beams, one of them RPBE), the mean absolute error was 0.41 eV (46% of the mean size) in rev-vdW-DF2, 0.50 (55%) in r²SCAN+rVV10, 0.35 (39%) in optB88-vdW and 0.16 (18%) in RPBE. On average rev-vdW-DF2 put the 7 from the gas 0.56 eV (77%) too low, the 5 splittings on the surface 0.29 eV (31%) too low and the 3 recombinations 0.28 eV (22%) too high. In rev-vdW-DF2, 29 differences between them of over 0.2 eV (0.87 on average) were 58% off, and 86% had the right sign. So rev-vdW-DF2 missed our pass mark (0.2 eV and 25%, with differences under 50% off and 85% right in sign). RPBE met it. Trends between faces are barely tested. No measured case had a halogen, a precursor or a large ligand, or was on Mo or a silicide.", "That check is of clean faces. Among spectators only two values were checked, water's binding among O on Ru and CO's barrier to burning among O on Rh (with 0.44 of a layer, against the measured 0.5), and the mean absolute error was 0.18 eV (20% of the mean size) in rev-vdW-DF2, 0.33 (37%) in r²SCAN+rVV10, 0.18 (21%) in optB88-vdW and 0.27 (30%) in RPBE. These are too few for a pass.", "A lower arrangement may exist. A fragment that is no step's reactant has seldom had such a start.", "Of 161 random states and tops on covered faces, a search twice as long from another seed found one lower by over 0.1 eV for 29 (18%), by 1.12 eV at most, and only a higher one for 25. It found one for 1 of the 2 that had none.", "In 14 random cases with no spin in the narrower cells, VASP's r²SCAN+rVV10 gave the saddles' heights over their two ends within 0.008 eV of this program's on average (1.0% of their mean size), and 0.04 eV at worst."], "outcome": "The top is a saddle that was converged on DFT's forces, with a negative curvature along its mode. DFT relaxations from its two sides gave the structures before and after it. Those could stop at 0.05 eV/Å, so either may be a shelf and no true minimum.", "top_above_the_reactants_eV": {"covered": {"rev-vdW-DF2": 0.84, "r²SCAN+rVV10": 0.89, "optB88-vdW": 0.86, "RPBE": 1.16, "range": "0.32 eV, 34% of their mean size (0.05 eV without RPBE)"}, "clean": {"rev-vdW-DF2": 0.26, "r²SCAN+rVV10": 0.23, "optB88-vdW": 0.25, "RPBE": 0.57}}, "top_above_the_free_molecule_eV": {"covered": {"rev-vdW-DF2": -0.16, "r²SCAN+rVV10": -0.32, "optB88-vdW": -0.18, "RPBE": 0.9, "range": "1.22 eV, 313% of their mean size (0.16 eV without RPBE)", "signs": "differ, but only by RPBE's"}, "clean": {"rev-vdW-DF2": -0.58, "r²SCAN+rVV10": -0.79, "optB88-vdW": -0.61, "RPBE": 0.38}}, "top_above_the_products_eV": {"covered": {"rev-vdW-DF2": 0.77, "r²SCAN+rVV10": 0.84, "optB88-vdW": 0.71, "RPBE": 0.67, "range": "0.17 eV, 23% of their mean size (0.13 eV without RPBE)"}, "clean": {"rev-vdW-DF2": 0.77, "r²SCAN+rVV10": 0.88, "optB88-vdW": 0.71, "RPBE": 0.62}}, "reaction_energy_eV": {"covered": {"rev-vdW-DF2": 0.06, "r²SCAN+rVV10": 0.05, "optB88-vdW": 0.15, "RPBE": 0.49, "range": "0.44 eV, 235% of their mean size (0.10 eV without RPBE)", "signs": "agree"}, "clean": {"rev-vdW-DF2": -0.51, "r²SCAN+rVV10": -0.65, "optB88-vdW": -0.46, "RPBE": -0.05}}, "rise_of_the_top_from_the_clean_face_eV": {"rev-vdW-DF2": 0.42, "r²SCAN+rVV10": 0.47, "optB88-vdW": 0.42, "RPBE": 0.52, "range": "0.10 eV, 22% of their mean size (0.05 eV without RPBE)", "signs": "agree"}, "rates": {"about": "By transition-state theory, at kT/h over the highest in free energy of the top and the two sides, with no tunnelling, diffusion or count of equivalent paths. Where two fragments meet, a constant is per site, and is to be multiplied by both coverages. The adsorbate's atoms vibrate harmonically on a rigid slab, with imaginary modes and those under 50 cm⁻¹ raised to that, which understates the entropy of what is loosely bound. They leave out the layer's own vibrations and the entropy of its arrangements.", "°C": [200, 300, 400], "forward": {"rev-vdW-DF2_zero_point_change_to_the_top_eV": -0.08, "rev-vdW-DF2_prefactor_over_the_top_at_300_°C_per_s": "8.7e+11", "log10_rate_constant_per_s": {"rev-vdW-DF2": [3.8, 5.2, 6.3], "r²SCAN+rVV10": [3.2, 4.8, 5.9], "optB88-vdW": [3.5, 5.0, 6.1], "RPBE": [0.3, 2.4, 3.8], "range": [3.5, 2.8, 2.5], "range_without_RPBE": [0.6, 0.4, 0.4]}}, "backward": {"rev-vdW-DF2_zero_point_change_to_the_top_eV": 0.01, "rev-vdW-DF2_prefactor_over_the_top_at_300_°C_per_s": "6.7e+12", "log10_rate_constant_per_s": {"rev-vdW-DF2": [4.4, 5.9, 6.9], "r²SCAN+rVV10": [3.7, 5.3, 6.4], "optB88-vdW": [5.1, 6.5, 7.4], "RPBE": [5.5, 6.8, 7.7], "range": [1.8, 1.5, 1.3], "range_without_RPBE": [1.4, 1.2, 1.0]}}, "from_the_gas": {"about": "Of an ideal gas that is trapped at every collision, and then either leaves or takes this step, on 15 sites a nm². It assumes a free way to where the path begins, which may be a ready hole in the layer, so the real chance may be orders of magnitude lower.", "collisions_per_site_and_s_at_10_Pa": [12000.0, 11000.0, 10000.0], "log10_chance_per_collision_if_the_way_in_is_free": {"rev-vdW-DF2": [-2.9, -3.1, -3.3], "r²SCAN+rVV10": [-1.3, -1.8, -2.1], "optB88-vdW": [-2.7, -3.0, -3.1], "RPBE": [-14.3, -12.5, -11.3], "range": [13.0, 10.7, 9.2], "range_without_RPBE": [1.6, 1.3, 1.2]}}}, "in_rev-vdW-DF2": {"apart": {"HCOOH*": "O to 1 Ru", "HCO*": "C to 3 Ru; O to 1 Ru", "OH*": "O to 3 Ru"}, "along_the_path": {"before": {"eV_against_the_top_on_the_structures_mesh": -0.18, "parting_C2–O4_Å": 1.51, "bonded": "O to 1 Ru (×2); C to 1 Ru"}, "top": {"eV_against_the_top_on_the_structures_mesh": 0.0, "parting_C2–O4_Å": 1.99, "bonded": "O to 1 Ru (×2); C to 1 Ru"}, "after": {"eV_against_the_top_on_the_structures_mesh": -0.14, "parting_C2–O4_Å": 2.74, "bonded": "O to 1 Ru (×2); C to 1 Ru"}}, "at_the_top": {"bonds_to_the_slab_Å": {"O1–Ru(s)": [2.12], "C2–Ru(s)": [2.1], "O4–Ru(s)": [2.04]}, "own_bonds_Å": {"O1–C2": 1.27, "C2–H3": 1.11, "O4–H5": 0.98}, "bader_charge_e": -0.66, "bader_charges_e": {"O1": -1.06, "C2": 0.71, "H3": 0.1, "O4": -0.95, "H5": 0.55}, "work_function_eV": {"the_layer_alone": 5.8, "with_it": 5.62}, "wavenumbers_cm-1": "248i 143 155 201 362 372 439 502 620 786 886 1169 1315 2918 3576", "to_the_nearest_spectators_Å": ["H5–O(l) 2.77", "O4–O(l) 3.12", "C2–O(l) 3.50"], "structure_Å": "O1 0.00 0.00 1.95; C2 0.27 1.24 1.83; H3 0.59 1.79 2.74; O4 -1.55 2.05 1.90; H5 -2.08 1.37 2.35; Ru(s) -0.38 -0.48 -0.08; Ru(s) 0.87 1.86 -0.07; Ru(s) -1.75 1.92 -0.12; O(l) -4.37 0.37 1.16; O(l) -1.76 5.06 1.12; O(l) 3.59 0.36 1.14"}}, "doubts": ["The barrier to getting through the layer from the gas has no estimate here, and may be what limits this step.", "Some of these results are doubtful; see the notes after them."], "notes_on_the_results": {"doubts": ["In rev-vdW-DF2 2 of 5 starts of HCO* on the clean face didn't stay as they were. The lowest of those became CO* + H*, 1.00 eV below the given state, which may be short-lived."]}, "run_times": ["a search for a fragment's layers with the learned potential PET-MAD (82 atoms): 707 s on 16 vCPUs (AMD EPYC).", "anneals by molecular dynamics, and relaxations with a learned potential, and not DFT (70 atoms): 83 s on one shared H100.", "relaxations with a learned potential, and not DFT (70 atoms): 1 s on one shared H100.", "rev-vdW-DF2 relaxation of a slab in our DFT code, 4 runs (70 atoms): 28 to 40 s each on 16 vCPUs (AMD EPYC).", "rev-vdW-DF2 single point on a slab in our DFT code, with a search for lower electronic states, 3 runs (70 to 75 atoms): 16 to 339 s each on 16 vCPUs (AMD EPYC, Intel Xeon).", "a search for a fragment's poses with the learned potential PET-MAD (69 atoms): 489 s on 16 vCPUs (AMD EPYC).", "a search for a step's saddles with the learned potential PET-MAD, 2 runs (69 to 75 atoms): 925 to 1,125 s each on 16 vCPUs (AMD EPYC, Intel Xeon).", "a search for a fragment's poses among spectators with the learned potential PET-MAD (75 atoms): 409 s on 16 vCPUs (Intel Xeon).", "rev-vdW-DF2 search for a saddle and its ends in our DFT code, with the learned potential PET-MAD choosing the steps (75 atoms): 2,469 s on 16 vCPUs (Intel Xeon).", "r²SCAN+rVV10 single point on a slab in our DFT code, with a search for lower electronic states, 2 runs (70 to 75 atoms): 106 to 207 s each on 16 vCPUs (AMD EPYC, Intel Xeon).", "optB88-vdW single point on a slab in our DFT code, with a search for lower electronic states, 2 runs (70 to 75 atoms): 38 to 65 s each on 16 vCPUs (AMD EPYC, Intel Xeon).", "RPBE single point on a slab in our DFT code, with a search for lower electronic states, 2 runs (70 to 75 atoms): 28 to 37 s each on 16 vCPUs (AMD EPYC).", "rev-vdW-DF2 force constants of an adsorbate by finite differences in our DFT code (75 atoms): 407 s on 16 vCPUs (AMD EPYC)."]}